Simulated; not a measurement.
{"formula": "Hf3Au2Al", "space_group": "Fd-3m", "property": "relaxed structure and formation energy", "method": {"name": "r²SCAN", "program": "our DFT code", "known_error": "On alloys and other crystals with few anions or none in our tests, it missed measured formation enthalpies by 0.05 eV per atom and volumes by 1.5% on average. Its competing phases and elements may have used any of our builds. Put on one zero, their energies agreed within 0.13 meV per atom in nine of ten, but about one magnetic run in fifty ended in another state."}, "notes": ["A learned potential took the relaxation's first steps, and DFT finished it. No distortion of lower symmetry was looked for, except any that an order of spins or orbitals brings, so the crystal may be unstable against one.", "The values with spin–orbit coupling rest on a further run, with no atom moved. All the others leave it out. In our tests on six compounds, our DFT code and VASP differed by 0.01 eV per atom on average in the coupling's effect on the formation energy.", "The hull is built from a list of measured and predicted phases of these elements, in the same method. Most of those were relaxed by a learned potential and then loosely by DFT, which in a few left the potential's cell as it was.", "In our tests the cohesive energies of 22 transition metals missed by 0.4 eV per atom on average, and a compound carries its elements' errors in proportion.", "The states at the Fermi level are averaged over about 0.1 eV.", "The formation energy is relative to hcp Hf, fcc Au and fcc Al.", "Our list of phases has no other structure of this formula, so none was compared."], "structure": {"origin_choice": 2, "cell": {"a": 12.24}, "sites": [["Hf", "48f", 0.4289, 0.125, 0.125], ["Au", "32e", 0.2135, 0.2135, 0.2135], ["Al", "16c", 0, 0, 0]], "relaxed_in": "r²SCAN", "before_relaxation": {"source": "a calculated one from the Materials Project", "space_group": "Fd-3m", "origin_choice": 2, "cell": {"a": 12.309}, "sites": [["Hf", "48f", 0.4301, 0.125, 0.125], ["Au", "32e", 0.2137, 0.2137, 0.2137], ["Al", "16c", 0, 0, 0]]}}, "values": {"formation_energy_eV_per_atom": -0.454, "energy_above_hull_meV_per_atom": 95, "cohesive_energy_eV_per_atom": 5.37, "band_gap_eV": 0.0, "states_at_fermi_level_per_eV_per_atom": 0.59, "unenhanced_sommerfeld_coefficient_mJ_per_K2_per_mol_of_atoms": 1.4, "density_g_per_cm3": 13.86, "volume_Å3_per_atom": 19.1, "magnetic_order": "none", "formation_energy_with_spin_orbit_eV_per_atom": -0.489, "band_gap_with_spin_orbit_eV": 0.0, "states_at_fermi_level_with_spin_orbit_per_eV_per_atom": 0.62, "dimensions_of_bonding": 3, "is_polar": false, "nearest_neighbours_Å": {"Au–Al": 2.69, "Hf–Au": 2.83}, "neighbours": {"Hf": "4 Au (2 at 2.83 and 2 at 3.05 Å), 2 Al at 3.08 Å and 8 Hf (4 at 3.20 and 4 at 3.39 Å)", "Au": "3 Al at 2.69 Å, 6 Hf (3 at 2.83 and 3 at 3.05 Å) and 3 Au at 3.06 Å [icosahedron]", "Al": "6 Au at 2.69 Å and 6 Hf at 3.08 Å [icosahedron]"}, "lowest_mixture_of_other_formulas": [{"formula": "HfAu", "space_group": "P4/nmm", "share_of_atoms": 0.63, "formation_energy_eV_per_atom": -0.584, "structure_is_from": "the Materials Project"}, {"formula": "Hf4Al3", "space_group": "P6/mmm", "share_of_atoms": 0.259, "formation_energy_eV_per_atom": -0.446, "structure_is_from": "the Materials Project"}, {"formula": "Hf2AuAl3", "space_group": "R-3m", "share_of_atoms": 0.111, "formation_energy_eV_per_atom": -0.591, "structure_is_from": "the Materials Project"}], "energy_above_that_mixture_meV_per_atom": 95}, "notes_on_the_results": {"notes": ["The relaxed crystal is itself among the listed phases, one from the Materials Project, and the Materials Project or the COD lists a sample in its space group.", "No lower state came from starting with parallel or opposed spins."]}, "run_times": {"relaxation_and_ground_state": ["The learned potential PET-MAD, first guess at the structure, which DFT may not use (24 atoms): 9 s on 4 vCPUs (AMD EPYC).", "Our DFT code, r²SCAN single point, 7 runs (24 atoms): from 17 s (4×4×4 k-mesh, light settings) to 58 s (4×4×4 k-mesh, spin-polarised, light settings) on 4 vCPUs (AMD EPYC), summing to 4.0 min.", "Our DFT code, r²SCAN single point, 5 runs (spin-polarised, light settings): from 18 s (24 atoms, 4×4×4 k-mesh) to 95 s (48 atoms, 32 k-points) on 16 vCPUs (AMD EPYC), summing to 3.0 min.", "Our DFT code, r²SCAN relaxation (24 atoms, 5×5×5 k-mesh, 4 steps): 13 s on 16 vCPUs (AMD EPYC).", "Our DFT code, r²SCAN single point with band energies (24 atoms, 5×5×5 k-mesh, bands at 29 k-points): 21 s on 16 vCPUs (AMD EPYC).", "Our DFT code, r²SCAN single point with density of states (24 atoms, 4×4×4 k-mesh, 8×8×8 k-mesh for the density of states): 13 s on 16 vCPUs (AMD EPYC).", "Our DFT code, r²SCAN+SOC single point with density of states (24 atoms, 4×4×4 k-mesh, 8×8×8 k-mesh for the density of states): 55 s on 16 vCPUs (AMD EPYC).", "Together these used 93 vCPU-minutes."]}}